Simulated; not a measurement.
{"formula": "Pd5BiSb", "space_group": "P4/mmm", "property": "orbital make-up of the electronic states", "method": {"name": "r²SCAN, with Löwdin's projections of the states", "program": "our DFT code", "known_error": "In our tests on 61 crystals, our DFT code and VASP agreed within 0.05 eV on a centre and 1 point on a share nine times in ten, but another choice of orbitals often changes a share by 10 to 60% of itself, and typically moves a centre by 0.1 eV, or by 0.3 for an early metal's d and 0.7 for a metal's p."}, "notes": ["Our DFT code projects the states on free atoms' orbitals, made orthogonal by Löwdin's method, and our own script averages over energy, so counts and shares are approximate.", "A shell's centre is the mean energy of the middle 80% of its filled states, over all its element's atoms, and its marks are the means around their 10% and 90% points. Its count includes its share of the bonds, so a formally empty shell has one too.", "Energies are from the Fermi level, and states are counted down to −12 eV, or −17 for Bi 6s, Bi 6p, Sb 5s and Sb 5p. A shell may have gaps between its marks, so its centre is a mean and needn't be a level. Weight in a distant band can pull a mark far out, and the centre too.", "Densities of states are of both spins, and are converged to about 5%, except beside narrow peaks and in dips. Those at the Fermi level are averaged over about 0.1 eV, so beside a steep edge they take in its tail.", "The rest of the states lies in shells that aren't named, such as most elements' outer s, or in no orbital, as between the atoms. Most metals' empty p shells aren't projected on, so their neighbours' counts and shares take in part of that weight.", "These states are calculated without spin–orbit coupling, which would split Bi 6p and Sb 5p."], "structure": {"cell": {"a": 4.16, "c": 7.331}, "sites": [["Pd", "1a", 0, 0, 0], ["Pd", "4i", 0, 0.5, 0.2789], ["Bi", "1c", 0.5, 0.5, 0], ["Sb", "1b", 0, 0, 0.5]], "relaxed_in": "r²SCAN", "starting_structure": "a calculated one from the Alexandria database"}, "values": {"filled_shells": {"Pd 4d": {"electrons_per_atom": 9.4, "centre_eV": -3.06, "lower_mark_eV": -5.0, "upper_mark_eV": -1.6}, "Bi 6s": {"electrons_per_atom": 1.7, "centre_eV": -11.44, "lower_mark_eV": -12.5, "upper_mark_eV": -3.7}, "Bi 6p": {"electrons_per_atom": 3.1, "centre_eV": -4.21, "lower_mark_eV": -6.1, "upper_mark_eV": -0.6}, "Sb 5s": {"electrons_per_atom": 1.5, "centre_eV": -10.67, "lower_mark_eV": -11.3, "upper_mark_eV": -4.6}, "Sb 5p": {"electrons_per_atom": 3.3, "centre_eV": -4.49, "lower_mark_eV": -6.2, "upper_mark_eV": -1.2}}, "states_at_the_fermi_level_per_eV_per_atom": 0.69, "mean_states_per_eV_per_atom_in_ranges_from_the_fermi_level": {"−1.5 to 0 eV": 0.53, "−0.3 to 0 eV": 0.58, "0 to 0.3 eV": 0.6, "0 to 1.5 eV": 0.41}, "shares_at_the_fermi_level_percent": {"Pd 4d": 52, "Bi 6p": 18, "Sb 5p": 12, "Sb 5s": 3, "Bi 6s": 2, "the rest": 13}, "states_at_the_fermi_level_per_eV_per_atom_of_its_element": {"Pd 4d": 0.51, "Bi 6s": 0.1, "Bi 6p": 0.88, "Sb 5s": 0.14, "Sb 5p": 0.58}}, "ground_state": {"method": "r²SCAN", "program": "our DFT code", "energy_above_hull_meV_per_atom": 46, "magnetic_order": "none"}, "notes_on_the_results": {"notes": ["Within 1.5 eV of the Fermi level the density of states, per eV and atom and averaged over about 0.1 eV, is highest (1.55) at −1.45 eV. Within 1.5 eV of the Fermi level it is lowest (0.16) at −0.75 eV."]}, "run_times": {"this_property": ["Our DFT code, r²SCAN single point with density of states (7 atoms, 405 k-points, 2,304-point k-mesh for the density of states): 35 s on 4 vCPUs (AMD EPYC)."]}}